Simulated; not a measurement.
{"capacitor": "A film of tetragonal (P4mm) BaTiO₃ (001), 17 cation planes thick, ending in TiO₂, at the polar bulk's lattice, between SrO-ended SrMoO₃(001) electrodes", "model": "It's a periodic stack at 0 K, which starts as one domain with abrupt, coherent interfaces, though the search may move their outermost anions. One slab of the electrode joins the film's top to the next image's bottom, which shorts the capacitor. The cell's area is 15.7 Å², each plane has 1 of the film's cations, and the electrodes are strained onto it. All but three planes at each face of the film move sideways as one, so in its middle the octahedra can't tilt, nor the film polarise in its plane. Each electrode is centred on the fourfold axis of a simple perovskite's cell, and the stack is held to whatever symmetry it has.", "method": "Plane-wave PAW DFT in VASP 6.6.1 at 520 eV, with 6 irreducible k-points, Gaussian smearing of 0.15 eV and no spin. For each face the learned potential PET-MAD proposed structures, from the registries that keep a simple perovskite's fourfold axis, at one orientation of the electrode. The whole stack's atoms and its third cell vector were then relaxed in r²SCAN+rVV10, with PET-MAD proposing the steps. Every other method is a single point on that structure. A barrier is the distance from the Fermi level to the film's band edge, extrapolated to its outermost cations along the straight line of the electrostatic potential at its middle's atoms, whose slope is the field. In a polar (001) fluorite that line is fitted with a tail from each face, which falls to 31% a plane, so its field is the one that the middle would have without the faces' distortions. r²SCAN+rVV10's edges are those of a crystal that repeats the film's middle, on a Γ-centred mesh and without spin–orbit coupling. Each other method's edges are those, moved by its difference from r²SCAN+rVV10 in the bulk. r²SCAN+rVV10, PBEsol, LDA and RPBE, whose gaps are too small, are each self-consistent in the whole stack, as is TASK, whose gap is wider. The values with HSE06's edges keep r²SCAN+rVV10's potential and Fermi level in the stack. The polarisation is the Berry phase of the crystal that repeats the middle, and the displacement field adds the electrons' response to the film's field, by PBEsol's optical permittivity. A layer's offset is null where it lacks a fifth or more of the bulk's anions. A contact is a pair within 1.2 times the sum of its covalent radii, and isn't a bond where anions lie between two metals.", "known_errors": "These ideal interfaces miss our marks against measured ones, which are rough, oxidised and full of defects. Our 52 barriers with HSE06's edges are a mean of 0.6 eV (28%) off, counting three that we couldn't calculate as wholly wrong, and their changes between electrodes 0.47 eV (94%), with 71% of signs right. In GaN the Fermi level always came out too near the valence band, by up to 1.2 eV. In our own tests, HSE06 in the whole stack differed from its edges alone by a mean of 0.15 eV, and by up to 0.7 (25%). An electrode twice as thick moved two stacks' barriers by up to 0.07 eV (3%), and Quantum ESPRESSO matched VASP's PBEsol barriers to a mean of 0.01 eV (under 1%). The barriers' changes on switching also miss our mark. Eight are a mean of 0.7 eV (130%) from measured ones, which is worse than guessing no change. SrRuO₃'s screening length on BaTiO₃ is 2.1 and 3.4 times two measured ones. An electrode twice as thick moved two stacks' changes by 0.05 eV (14 and 10%). Faces of nearly the same energy can have very different barriers, and the search can miss a lower one. Between HfO₂, Hf₀.₅Zr₀.₅O₂ and ZrO₂ on one electrode, beyond the usual shift between those films, 30% of the barriers differed by over 0.25 eV (14% of their mean), and the worst by 2.5 eV, which can reverse the change on switching. So such a difference may come from the face that was found, and not from the film or electrode.", "numerical_checks": "The relaxation took 11 DFT points, and left a largest force of 0.021 eV/Å. A single point with spin ended with moments of up to 1.15 µB, on Mo, and an energy 0.051 eV a cell lower. A finer k-mesh moves PBEsol's barriers by up to 0.062 eV (3.4% of its gap), and the voltage across the film from -0.427 to -0.402 V (by 6%). Spin moves r²SCAN+rVV10's barriers by up to 0.028 eV (1.3% of its gap), and the voltage across the film from -0.473 to -0.417 V (by 12%).", "doubts": ["Some of these results are doubtful; see the notes after them."], "the_film's_bulk": {"lattice": "stress-free", "atoms_in_its_cell": 5, "that_cell's_r²SCAN+rVV10_edges_A": [3.965, 3.965, 4.061], "angles_deg": [90.0, 90.0, 90.0], "gaps_eV": {"r²SCAN+rVV10": 2.23, "PBEsol": 1.83, "LDA": 1.78, "RPBE": 1.91, "TASK": 2.62, "HSE06": 3.33}, "the_polar_phase's_r²SCAN+rVV10_polarisation_across_the_film_uC_per_cm2": 34.4, "its_PBEsol_optical_permittivity": 5.65}, "the_electrodes": {"crystal": "cubic perovskite SrMoO₃", "face": "SrO-ended SrMoO₃(001)", "r²SCAN+rVV10_bulk_a_b_c_A": [3.982, 3.982, 3.982], "principal_strains_to_fit_the_film_percent": [-0.4, -0.4], "atomic_planes": 7, "atoms_in_its_first_plane": {"Sr": 1, "O": 1}}, "on_switching": {"about": "The downward state is the upward one inverted. Each electrode keeps one registry in both polarities, but its bonding can change. The effective screening length is ε₀ times the barrier's change over the displacement field's, and is negative where that bonding outweighs the imperfect screening."}, "polarised_upwards": {"outcome": "It stays polar, with 72% of the bulk's polarisation across its middle.", "between_the_outermost_cation_planes_A": 32.16, "r²SCAN+rVV10_in_the_middle": {"upward_polarisation_of_its_structure_at_no_field_uC_per_cm2": 24.9, "upward_displacement_field_uC_per_cm2": 24.1, "strain_across_the_film_percent": -0.8}, "r²SCAN+rVV10_cation_planes_from_the_bottom": {"height_A": [0.0, 1.99, 4.05, 6.01, 8.09, 10.04, 12.12, 14.07, 16.15, 18.1, 20.17, 22.13, 24.19, 26.14, 28.18, 30.13, 32.16], "cations'_offset_above_their_layer's_anions_A": [0.12, 0.1, 0.1, 0.09, 0.11, 0.09, 0.11, 0.08, 0.1, 0.08, 0.1, 0.07, 0.09, 0.06, 0.06, 0.03, -0.01], "that_offset_in_the_bulk_A": [0.14, 0.13, 0.14, 0.13, 0.14, 0.13, 0.14, 0.13, 0.14, 0.13, 0.14, 0.13, 0.14, 0.13, 0.14, 0.13, 0.14], "states_at_the_Fermi_level_per_eV_and_cation": [0.023, 0.00045, 0.0043, 7.8e-05, 0.0059, 0.00017, 0.021, 0.0006, 0.074, 0.0017, 0.19, 0.0036, 0.37, 0.0056, 0.46, 0.0051, 0.2], "cations'_mean_Bader_charge_e": [2.29, 1.56, 2.3, 1.56, 2.3, 1.56, 2.3, 1.56, 2.3, 1.56, 2.29, 1.56, 2.29, 1.56, 2.28, 1.56, 2.26]}, "r²SCAN+rVV10_interfaces": {"bottom": {"outermost_cations_to_the_electrode's_first_plane_A": 1.94, "that_plane's_buckling_A": 0.14, "outermost_non-metals'_heights_beyond_those_cations_A": {"O": [0.12, 0.12]}, "contacts_from_the_film_to_the_electrode": [{"pair": "Ti–O", "per_nm2": 6.4, "shortest_and_mean_A": [2.01, 2.01]}, {"pair": "O–Sr", "per_nm2": 25.4, "shortest_and_mean_A": [2.65, 2.65]}, {"pair": "Ti–Sr", "per_nm2": 25.4, "shortest_and_mean_A": [3.37, 3.37]}, {"pair": "Ba–Sr", "per_nm2": 6.4, "shortest_and_mean_A": [3.87, 3.87]}], "Bader_charge_of_the_electrode's_nearer_half_e_per_nm2": 2.06, "outermost_non-metals'_mean_Bader_charges_e": {"O": -1.32}, "search": "Of 2 structures relaxed on PET-MAD, no other was distinct and low enough to try in DFT."}, "top": {"outermost_cations_to_the_electrode's_first_plane_A": 1.88, "that_plane's_buckling_A": 0.05, "outermost_non-metals'_heights_beyond_those_cations_A": {"O": [0.01, 0.01]}, "contacts_from_the_film_to_the_electrode": [{"pair": "Ti–O", "per_nm2": 6.4, "shortest_and_mean_A": [1.9, 1.9]}, {"pair": "O–Sr", "per_nm2": 25.4, "shortest_and_mean_A": [2.71, 2.71]}, {"pair": "Ti–Sr", "per_nm2": 25.4, "shortest_and_mean_A": [3.36, 3.36]}, {"pair": "Ba–Sr", "per_nm2": 6.4, "shortest_and_mean_A": [3.88, 3.88]}], "Bader_charge_of_the_electrode's_nearer_half_e_per_nm2": 1.49, "outermost_non-metals'_mean_Bader_charges_e": {"O": -1.32}, "search": "Of 2 structures relaxed on PET-MAD, no other was distinct and low enough to try in DFT."}}, "r²SCAN+rVV10_structure": {"formula": "Ti9O36Ba8Sr4Mo3", "cell_A": [[3.965, 0.0, 0.0], [0.0, 3.965, 0.0], [0.0, 0.0, 47.975]], "atoms_x_y_z_A": "O 1.98 1.98 -5.97; Sr 0.00 0.00 -5.93; O 0.00 1.98 -4.01; O 1.98 0.00 -4.01; Mo 1.98 1.98 -3.98; O 1.98 1.98 -2.01; Sr 0.00 0.00 -1.87; O 1.98 0.00 -0.12; O 0.00 1.98 -0.12; Ti 1.98 1.98 0.00; O 1.98 1.98 1.89; Ba 0.00 0.00 1.99; O 1.98 0.00 3.95; O 0.00 1.98 3.95; Ti 1.98 1.98 4.05; O 1.98 1.98 5.92; Ba 0.00 0.00 6.01; O 1.98 0.00 7.98; O 0.00 1.98 7.98; Ti 1.98 1.98 8.09; O 1.98 1.98 9.96; Ba 0.00 0.00 10.04; O 1.98 0.00 12.01; O 0.00 1.98 12.01; Ti 1.98 1.98 12.12; O 1.98 1.98 13.99; Ba 0.00 0.00 14.07; O 1.98 0.00 16.04; O 0.00 1.98 16.04; Ti 1.98 1.98 16.15; O 1.98 1.98 18.02; Ba 0.00 0.00 18.10; O 1.98 0.00 20.07; O 0.00 1.98 20.07; Ti 1.98 1.98 20.17; O 1.98 1.98 22.05; Ba 0.00 0.00 22.13; O 1.98 0.00 24.10; O 0.00 1.98 24.10; Ti 1.98 1.98 24.19; O 1.98 1.98 26.08; Ba 0.00 0.00 26.14; O 1.98 0.00 28.12; O 0.00 1.98 28.12; Ti 1.98 1.98 28.18; O 1.98 1.98 30.10; Ba 0.00 0.00 30.13; Ti 1.98 1.98 32.16; O 1.98 0.00 32.17; O 0.00 1.98 32.17; Sr 0.00 0.00 34.01; O 1.98 1.98 34.06; Mo 1.98 1.98 36.06; O 0.00 1.98 36.07; O 1.98 0.00 36.07; Sr 0.00 0.00 38.04; O 1.98 1.98 38.06; O 0.00 1.98 40.03; O 1.98 0.00 40.03; Mo 1.98 1.98 40.04"}}, "notes_on_the_results": {"doubts": ["In this stack, in r²SCAN+rVV10 a band edge at a face is past the Fermi level, so carriers have spilled into the film and fill its middle. "]}, "run_times": ["r²SCAN+rVV10 relaxation of the film's bulk crystal in VASP (5 atoms): 494 s on 32 vCPUs (AMD EPYC).", "r²SCAN+rVV10, PBEsol, LDA, RPBE, TASK band edges of the film's bulk crystal in VASP (5 atoms): 51 s on 32 vCPUs (AMD EPYC).", "HSE06 band edges of the film's bulk crystal in VASP (5 atoms): 881 s on 32 vCPUs (AMD EPYC).", "r²SCAN+rVV10 Berry phases and PBEsol optical permittivity of the film's bulk crystal in VASP (5 atoms): 1,003 s on 32 vCPUs (AMD EPYC).", "r²SCAN+rVV10 relaxation of an electrode's bulk crystal in VASP (5 atoms): 350 s on 16 vCPUs (AMD EPYC).", "search for an interface's structure with the learned potential PET-MAD, 2 runs (35 atoms): 34 to 50 s each on 8 vCPUs (Intel Xeon).", "first relaxation of a capacitor with the learned potential PET-MAD (60 atoms): 15 s on 8 vCPUs (Intel Xeon).", "r²SCAN+rVV10 relaxation of a capacitor in VASP, with steps from PET-MAD, 2 runs (60 atoms): 806 to 1,043 s each on 32 vCPUs (AMD EPYC).", "r²SCAN+rVV10 single point of a capacitor in VASP, with Bader charges by critic2, 2 runs (60 atoms): 255 to 363 s each on 32 vCPUs (AMD EPYC).", "PBEsol, LDA, RPBE single points of a capacitor in VASP (60 atoms): 447 s on 32 vCPUs (Intel Xeon).", "PBEsol single point of a capacitor in VASP (60 atoms): 221 s on 32 vCPUs (AMD EPYC).", "r²SCAN+rVV10 single point of a capacitor with spin in VASP (60 atoms): 1,097 s on 32 vCPUs (AMD EPYC).", "TASK single point of a capacitor in VASP (60 atoms): 282 s on 32 vCPUs (Intel Xeon).", "r²SCAN+rVV10 band edges and Berry phase of a crystal that repeats the film's middle in VASP (5 atoms): 83 s on 32 vCPUs (Intel Xeon)."]}